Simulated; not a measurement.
{"property": "hyperfine couplings of a paramagnetic defect, as ESR and ENDOR would see them", "host": "α-quartz SiO₂", "formula": "SiO2", "defect": "an interstitial F next to an interstitial H", "symbol": "F_i–H_i", "charge": 1, "spin_S": "1/2", "method": "Every coupling is calculated by DFT, and not measured, in the plane-wave PAW program VASP 6.6.1 (a patched build), with the tensors as in Szász, Hornos, Marsman and Gali (Phys. Rev. B 88, 075202). Each is under its method's name: the screened hybrid HSE06; DD-PBE0, an unscreened hybrid with a share of 1/ε∞ = 0.417 of exact exchange (with ε∞ from r²SCAN in our DFT code); the meta-GGA r²SCAN; or the GGA PBEsol. With less exact exchange a trapped carrier tends to spread further. The cell has 144 sites, on r²SCAN's lattice from our DFT code, with the Γ point alone, a cutoff of 400 eV and the PAW files F, H, O and Si_GW. The starting structure and the spin came from an earlier search over sites, shapes and spins, in r²SCAN and HSE06 in our DFT code. HSE06 relaxed it at that spin, aiming at forces under 0.05 eV/Å. Each method was then made self-consistent at that one structure and spin, from HSE06's orbitals. The contact term includes VASP's perturbative term for the core's polarisation at F and O, which VASP finds with a GGA's potential in every method. It leaves out the frozen core's polarisation at Si. The calculation is scalar-relativistic, with no spin–orbit coupling, and so has no g shift and no orbital term. It has no vibrations either. Nuclear spins, moments and abundances are from EasySpin's table, after Stone (IAEA INDC(NDS)-0658 and 0650).", "lab_check": "For nuclei other than transition-metal guests' own, the method passed its check against 73 measured couplings of 45 centres: HSE06's median error in a coupling's size was 7%, with 65 within 30%. DD-PBE0's was 7%, r²SCAN's 10% and PBEsol's 19%. HSE06's median error in 16 measured quadrupole couplings' sizes was 8%, and 58 of 71 centres had the point group of their source's model. Signs weren't checked, and many of the measured values were read from abstracts or from others' tables. Another 8 measured centres have no finished calculation.", "known_error": "In tests in HSE06 on a few centres, the largest coupling of the atom with the most spin changed by up to 7% in a cell twice as large (5 centres, in SiC, AlN, Si₃N₄ and HfO₂), by up to 3% with a higher cutoff and finer grids (9 centres), and by under 1% when relaxed further (10). In the first two of those tests, weaker couplings changed by up to 11% and 6%. All of those were at the Γ point. For five more centres in smaller cells of InGaZnO₄, In₂O₃ and ZnO, three of them at a mean-value point, the higher cutoff and finer grids changed none by over 4%. In narrower gaps the spin reaches further, and the errors are larger: for Se⁺ in Si, in PBEsol, 512 sites on a mesh changed the nearest Si's coupling by about 20%, and a weaker one by over a factor of two. Each PAW file was tested on a few small radicals or free ions, against all-electron X2C in PySCF in the same functional, with the coupling's operator by our own code. Each isotope below has VASP's error in a for the worst test with s-like spin, and for the worst with pure p or d spin, whose a comes from polarisation alone, where there was such a test. Those errors are percentages of the all-electron HSE06 value, and a positive one lies on the side away from zero. With p or d spin, much of r²SCAN's and PBEsol's difference from HSE06 in a is this error in the core's treatment, so b and the atoms' spins compare the functionals more fairly. The field gradients weren't tested in that way. Quadrupole couplings of B, Zn, Ga, Ge and In may be somewhat off. Searching 61 defects again, with three times the random moves, found a lower state at 7 of their 183 stable charges (4%).", "definitions": "Couplings are for H = S·A·I, with the state's whole spin S, and include the sign of the isotope's magnetic moment. The isotropic part a is the contact term. The axial part b is half of the dipolar principal value of largest size, so an axial tensor has a + 2b along its axis and a − b across it. At g = 2, 28.0 MHz splits a line by 1 mT. Vzz is the electric field gradient's principal value of largest size, and η is |Vxx − Vyy|/|Vzz|. In the methods other than HSE06, b and Vzz are from the principal values whose axes lie nearest to HSE06's. An atom's spin is the net spin, in electrons, of all the space that is nearer to it than to any other atom, so a vacancy's is shared among its neighbours. The parts by angular momentum are those within its PAW sphere, which misses much of a diffuse orbital and can take in some of a neighbour's. Places are in Å from the defect's middle. They and the axes are in the Cartesian frame of the primitive cell below. A small v is a vacancy.", "notes": ["DD-PBE0 gathers the spin more tightly, and has a force of 0.5 eV/Å at this structure. In a host that screens so weakly HSE06 can still spread a hole too far."], "structure_in_HSE06": {"in_words": "One F lies between the sites, with 1 Si at 1.63 Å and 1 O at 2.08 Å. One H lies between the sites, with 1 O at 1.01 Å. Those two atoms are 3.23 Å apart.", "atoms_as_element_x_y_z_spin": ["F -0.15 -1.31 -0.93 0.14", "H 0.15 1.31 0.93 0.00", "O -0.14 0.40 0.61 0.00", "O 0.20 2.70 1.62 0.00", "Si 0.73 0.07 -0.92 -0.01", "O 1.18 -0.78 -2.45 0.79", "Si -1.76 0.11 1.07 0.00"]}, "spin_on_all_atoms_by_element": {"HSE06": {"F": 0.14, "H": 0.0, "O": 0.88, "Si": -0.02}, "DD-PBE0": {"F": 0.11, "H": 0.0, "O": 0.91, "Si": -0.02}, "r²SCAN": {"F": 0.15, "H": 0.0, "O": 0.87, "Si": -0.02}, "PBEsol": {"F": 0.16, "H": 0.0, "O": 0.85, "Si": -0.01}}, "isotopes": {"¹⁹F": {"I": "1/2", "γ/2π_MHz/T": 40.078, "natural_abundance_percent": 100.0, "tests_on_radicals": {"with s-like spin": {"all_electron_a_in_HSE06_MHz": 999, "VASP's_error_percent": {"HSE06": -1, "r²SCAN": 7, "PBEsol": 0}}, "with pure p spin": {"all_electron_a_in_HSE06_MHz": 153, "VASP's_error_percent": {"HSE06": 32, "r²SCAN": 205, "PBEsol": 59}}, "VASP's_error_in_b_in_HSE06_percent": 1}}, "¹H": {"I": "1/2", "γ/2π_MHz/T": 42.577, "natural_abundance_percent": 99.9885, "tests_on_radicals": {"with s-like spin": {"all_electron_a_in_HSE06_MHz": 1440, "VASP's_error_percent": {"HSE06": 0, "r²SCAN": 1, "PBEsol": 0}}}}, "¹⁷O": {"I": "5/2", "γ/2π_MHz/T": -5.774, "Q_barn": -0.0256, "natural_abundance_percent": 0.038, "tests_on_radicals": {"with s-like spin": {"all_electron_a_in_HSE06_MHz": -275, "VASP's_error_percent": {"HSE06": 3, "r²SCAN": 15, "PBEsol": 6}}, "with pure p spin": {"all_electron_a_in_HSE06_MHz": -58.8, "VASP's_error_percent": {"HSE06": 5, "r²SCAN": 69, "PBEsol": 19}}, "VASP's_error_in_b_in_HSE06_percent": 2}}, "²⁹Si": {"I": "1/2", "γ/2π_MHz/T": -8.465, "natural_abundance_percent": 4.6832, "tests_on_radicals": {"with s-like spin": {"all_electron_a_in_HSE06_MHz": -416, "VASP's_error_percent": {"HSE06": 1, "r²SCAN": -5, "PBEsol": 2}}, "with pure p spin": {"all_electron_a_in_HSE06_MHz": -145, "VASP's_error_percent": {"HSE06": 3, "r²SCAN": -15, "PBEsol": 8}}, "VASP's_error_in_b_in_HSE06_percent": -1}}}, "about_the_shells": "No symmetry was imposed on the runs. The approximate point group has those of the crystal's operations that keep the nearby atoms within 0.07 Å (0.2 Å in a flexible network, if its bonds match), and the main spins and their couplings within 15%, in HSE06 or on a mesh if one was run. Spins and tensors are averaged over it, since the supercell and its k-point often have less symmetry than the defect. Where they split like nuclei by more than that, the group found is too low. A shell is the nuclei of one element that lie about as far from the defect's middle and whose principal values match within about 5% of the largest, by symmetry or by chance. Its values are their mean, and its place, neighbours and axis are those of one of them. Only the defect's own atoms, those with the most spin and the most strongly coupled are given, and none that lies nearly as close to the defect's image in the next cell. The values are for one frozen structure, whose spin can be gathered on fewer atoms than ESR finds. A real centre that hops or tunnels between like distortions shows their average, and one on another of the host's sites may differ.", "approximate_point_group": "C1", "shells": [{"nucleus": "¹⁹F", "count": 1, "role": "the defect's own", "place_Å": "-0.15 -1.31 -0.93", "from_the_nearest_atom_with_the_most_spin_Å": 2.08, "neighbours": "1 Si at 1.63 Å", "spin_on_each_atom": {"HSE06": 0.136, "DD-PBE0": 0.107, "r²SCAN": 0.148, "PBEsol": 0.16}, "spin_in_its_sphere_in_HSE06": {"s": 0.003, "p": 0.131}, "isotropic_a_MHz": {"HSE06": 209, "DD-PBE0": 255, "r²SCAN": 236, "PBEsol": 120}, "core's_part_of_a_in_HSE06_MHz": -196, "axial_b_MHz": {"HSE06": 279, "DD-PBE0": 232, "r²SCAN": 297, "PBEsol": 302}, "principal_values_in_HSE06_MHz": [767, -72.7, -68.5], "axis_of_b_in_HSE06": "-0.56 -0.09 0.82"}, {"nucleus": "¹H", "count": 1, "role": "the defect's own", "place_Å": "0.15 1.31 0.93", "from_the_nearest_atom_with_the_most_spin_Å": 4.11, "neighbours": "1 O at 1.01 Å", "spin_on_each_atom": {"HSE06": 0.0, "DD-PBE0": 0.0, "r²SCAN": 0.0, "PBEsol": 0.001}, "isotropic_a_MHz": {"HSE06": 0.89, "DD-PBE0": 0.47, "r²SCAN": 1.32, "PBEsol": 1.83}, "axial_b_MHz": {"HSE06": 1.1, "DD-PBE0": 1.09, "r²SCAN": 1.1, "PBEsol": 1.08}, "principal_values_in_HSE06_MHz": [3.08, -0.41, -0.02], "axis_of_b_in_HSE06": "-0.14 0.64 0.76"}, {"nucleus": "¹⁷O", "count": 1, "role": "the one with the most spin in HSE06", "place_Å": "1.18 -0.78 -2.45", "neighbours": "2 Si at 1.69 to 1.81 Å", "spin_on_each_atom": {"HSE06": 0.786, "DD-PBE0": 0.847, "r²SCAN": 0.728, "PBEsol": 0.613}, "spin_in_its_sphere_in_HSE06": {"s": 0.012, "p": 0.655}, "isotropic_a_MHz": {"HSE06": -51.7, "DD-PBE0": -67.0, "r²SCAN": -96.4, "PBEsol": -26.6}, "core's_part_of_a_in_HSE06_MHz": 105, "axial_b_MHz": {"HSE06": -126, "DD-PBE0": -134, "r²SCAN": -118, "PBEsol": -97.4}, "principal_values_in_HSE06_MHz": [-303, 74.1, 73.8], "axis_of_b_in_HSE06": "0.76 0.50 -0.41", "quadrupole_coupling_eQVzz/h_MHz": {"HSE06": -12.3, "DD-PBE0": -13.5, "r²SCAN": -11.1, "PBEsol": -8.45}, "η_in_HSE06": 0.68}, {"nucleus": "²⁹Si", "count": 1, "place_Å": "1.98 -2.23 -2.83", "from_the_nearest_atom_with_the_most_spin_Å": 1.69, "neighbours": "4 O at 1.59 to 1.69 Å", "spin_on_each_atom": {"HSE06": -0.008, "DD-PBE0": -0.008, "r²SCAN": -0.01, "PBEsol": -0.007}, "spin_in_its_sphere_in_HSE06": {"s": -0.003, "p": -0.009, "d": -0.001}, "isotropic_a_MHz": {"HSE06": 23.7, "DD-PBE0": 26.4, "r²SCAN": 23.5, "PBEsol": 18.7}, "axial_b_MHz": {"HSE06": -0.78, "DD-PBE0": -0.73, "r²SCAN": -0.56, "PBEsol": -0.55}, "principal_values_in_HSE06_MHz": [24.9, 24.0, 22.1], "axis_of_b_in_HSE06": "-0.59 0.80 0.14"}, {"nucleus": "¹⁷O", "count": 1, "place_Å": "2.93 -1.61 -3.96", "from_the_nearest_atom_with_the_most_spin_Å": 2.45, "neighbours": "2 Si at 1.60 to 1.63 Å", "spin_on_each_atom": {"HSE06": 0.063, "DD-PBE0": 0.045, "r²SCAN": 0.079, "PBEsol": 0.092}, "spin_in_its_sphere_in_HSE06": {"s": 0.001, "p": 0.058}, "isotropic_a_MHz": {"HSE06": -0.65, "DD-PBE0": -1.77, "r²SCAN": -5.07, "PBEsol": -0.58}, "core's_part_of_a_in_HSE06_MHz": 9.77, "axial_b_MHz": {"HSE06": -11.9, "DD-PBE0": -9.13, "r²SCAN": -14.4, "PBEsol": -15.4}, "principal_values_in_HSE06_MHz": [-24.5, 11.3, 11.2], "axis_of_b_in_HSE06": "0.60 -0.58 -0.55", "quadrupole_coupling_eQVzz/h_MHz": {"HSE06": -4.97, "DD-PBE0": -5.2, "r²SCAN": -4.66, "PBEsol": -4.55}, "η_in_HSE06": 0.61}, {"nucleus": "²⁹Si", "count": 1, "place_Å": "0.73 0.07 -0.92", "from_the_nearest_atom_with_the_most_spin_Å": 1.81, "neighbours": "4 O at 1.60 to 1.81 Å and 1 F at 1.63 Å", "spin_on_each_atom": {"HSE06": -0.009, "DD-PBE0": -0.01, "r²SCAN": -0.009, "PBEsol": -0.007}, "spin_in_its_sphere_in_HSE06": {"s": -0.003, "p": -0.005, "d": -0.003}, "isotropic_a_MHz": {"HSE06": 21.5, "DD-PBE0": 22.4, "r²SCAN": 20.6, "PBEsol": 18.2}, "axial_b_MHz": {"HSE06": -1.0, "DD-PBE0": -0.98, "r²SCAN": -0.87, "PBEsol": -0.91}, "principal_values_in_HSE06_MHz": [22.6, 22.4, 19.5], "axis_of_b_in_HSE06": "-0.30 0.32 0.90"}, {"nucleus": "¹⁷O", "count": 1, "place_Å": "3.31 0.91 -3.34", "from_the_nearest_atom_with_the_most_spin_Å": 2.86, "neighbours": "2 Si at 1.62 Å", "spin_on_each_atom": {"HSE06": 0.013, "DD-PBE0": 0.01, "r²SCAN": 0.019, "PBEsol": 0.026}, "spin_in_its_sphere_in_HSE06": {"s": 0.001, "p": 0.012}, "isotropic_a_MHz": {"HSE06": -4.0, "DD-PBE0": -4.17, "r²SCAN": -5.95, "PBEsol": -4.91}, "core's_part_of_a_in_HSE06_MHz": 1.85, "axial_b_MHz": {"HSE06": -2.62, "DD-PBE0": -2.13, "r²SCAN": -3.57, "PBEsol": -4.32}, "principal_values_in_HSE06_MHz": [-9.24, -1.45, -1.31], "axis_of_b_in_HSE06": "0.81 0.28 -0.52", "quadrupole_coupling_eQVzz/h_MHz": {"HSE06": -5.39, "DD-PBE0": -5.5, "r²SCAN": -5.11, "PBEsol": -5.03}, "η_in_HSE06": 0.31}, {"nucleus": "²⁹Si", "count": 1, "place_Å": "3.30 -0.14 -4.57", "from_the_nearest_atom_with_the_most_spin_Å": 3.06, "neighbours": "4 O at 1.60 to 1.63 Å", "spin_on_each_atom": {"HSE06": -0.001, "DD-PBE0": -0.001, "r²SCAN": 0.0, "PBEsol": 0.0}, "isotropic_a_MHz": {"HSE06": 1.79, "DD-PBE0": 1.4, "r²SCAN": 2.68, "PBEsol": 3.24}, "axial_b_MHz": {"HSE06": -0.67, "DD-PBE0": -0.62, "r²SCAN": -0.74, "PBEsol": -0.79}, "principal_values_in_HSE06_MHz": [2.57, 2.36, 0.44], "axis_of_b_in_HSE06": "-0.62 -0.37 0.69"}], "agreement_between_methods": {"about": "Each is against HSE06. The overlap is 1 − Σ|s − s′|/Σ(|s| + |s′|) over all atoms, and is 1 where their spins are the same. The counts and the mean are over the shells above that have a principal value of 5 MHz or more in HSE06, and the mean is of the changes' sizes, in the principal value whose axis lies nearest to that of HSE06's largest.", "DD-PBE0": {"overlap_of_the_atoms'_spins": 0.94, "shells_with_the_same_sign_of_a": "6 of 6", "same_strongest_shell": true, "mean_change_in_the_largest_principal_value_percent": 10}, "r²SCAN": {"overlap_of_the_atoms'_spins": 0.94, "shells_with_the_same_sign_of_a": "6 of 6", "same_strongest_shell": true, "mean_change_in_the_largest_principal_value_percent": 17}, "PBEsol": {"overlap_of_the_atoms'_spins": 0.83, "shells_with_the_same_sign_of_a": "6 of 6", "same_strongest_shell": true, "mean_change_in_the_largest_principal_value_percent": 25}}, "host_crystal": {"space_group": "P3_221", "primitive_cell_Å": ["4.9192 0.0000 0.0000", "-2.4596 4.2602 0.0000", "0.0000 0.0000 5.4160"], "supercell_matrix": [[-2, 1, 0], [-2, -3, 0], [2, 1, 2]], "nearest_image_Å": 13}, "run_times": ["a rough start in PBEsol or PBEsol+U, an HSE06 relaxation, and the couplings in HSE06 and then in the three other methods, in VASP (146 atoms): 5,670 s on 16 vCPUs (Intel Xeon)."]}